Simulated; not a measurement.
{"kind": "a ferroelectric domain wall in a random alloy", "material": "Al₀.₈₃₃B₀.₁₆₇N", "phase": "wurtzite (P6₃mc), whose non-polar parent has flat hexagonal layers. That phase is assumed, and needn't be the stable one, nor switch in practice", "condition": "on its own relaxed lattice", "wall": "180° wall on (21-30), an IDB* with a kink every 2½ cells, whose step moves those kinks", "method": "Plane-wave PAW DFT at 0 K, with no applied field and no zero-point energy, in the DFT code, whose builds are named with the runs below. The main method is r²SCAN+rVV10, on whose forces the structures were relaxed. The periodic cell has 216 sites and two walls, and is 27 Å long. It holds one random arrangement (number 3), with the guests spread evenly over the planes, and its lattice is the single domain's, relaxed in the host's shape. The wall's energy is the mean of four walls, from two cells in which the domains have changed places, so that the alloy's local preference for either domain cancels. One wall was then put at four places, 1.0 Å apart, which climbing elastic bands join. The learned potential PET-MAD proposed starts and steps. It relaxed 6 shaken copies of each single domain, 11 of each place of the wall and several starting paths for each band, and DFT tried the lowest. A copy of a single domain in which a row had reversed wasn't counted, though in a rich alloy one can be lower. The values in r²SCAN, PBEsol, LDA and HSE06 are single points on the main method's structures, stretched as each one's lattice of the pure host is, which tend to agree better than separate relaxations would. In a rich alloy the pure host's stretch leaves the other methods under stress. The DFT code's energies are on a shifted 2×2×1 k-mesh, at a cutoff of 540 eV (510 in HSE06). Its search for lower electronic states was on for each of those points, which were closed shells, without spin. Each step reverses only two columns, so its barrier goes by the few cations in those, and no mean is given.", "numerical_checks": "One arrangement in a small cell is only a sample. Along one series of AlScN the wall's energy strayed from a smooth trend by up to about 20%. Barriers hold only for the cell that is named, since in AlN eight lone defects' effects on one changed by 100% of their mean size, on average, in a cell of twice the area.", "series": ["The 180° wall on (21-30), an IDB* with a kink every 2½ cells, whose step moves those kinks, in AlN alloyed with B, in arrangement 3, changing the share of its Al that is replaced", "The 180° wall on (21-30), an IDB* with a kink every 2½ cells, whose step moves those kinks, in AlN with about 17% of its Al replaced, in arrangement 3, changing the guests"], "lab_check": "No measured barrier or binding energy was found, nor any directly measured wall energy, so those are unchecked. The main method met five of six marks on walls' structure and gap, which were set beforehand. At GaN's (10-10) wall one domain's Ga layers lie 7.5 pm along c from the other's N layers, against a measured 8 ± 1 (7% less), and the wall expands by 4.7 pm, against 0 ± 4, which is the miss (1.7% of the planes' spacing; Labat et al., doi:10.1021/acsnano.5b03857). That plane is lower than (11-20), as is seen. The gap there is unchanged within 0.4%, where luminescence suggests a fall of 0.55% (arXiv:1607.04036). That met its mark only barely, so small changes of a gap shouldn't be trusted. In GaN with 31% Sc, the steps between facing columns are 2% larger for the metals, and 15% smaller for N, than those imaged in a film that its authors modelled at that share (arXiv:2312.08645).", "wall_energy_mJ_per_m2": {"r²SCAN+rVV10": 291, "r²SCAN": 269, "PBEsol": 301, "LDA": 327, "HSE06": 281}, "agreement": "The methods agree on the sign of the wall's energy, and span 18% of the largest value.", "frame": "The wall lies in the xy plane, with the domain A above it and B below, and a step moves it upwards, so that B grows. From the non-polar parent, A's cations are shifted against its anions towards +x, and B's towards −x, and at a 90° wall both towards +z as well. A row is a line of atoms along x.", "steps": [{"band": 1, "cations_in_the_rows_that_reverse": {"Al": 4}, "barrier_upwards_and_downwards_eV": {"r²SCAN+rVV10": [0.548, 0.648], "r²SCAN": [0.53, 0.649], "PBEsol": [0.546, 0.582], "LDA": [0.586, 0.608], "HSE06": [0.541, 0.629]}}, {"band": 2, "cations_in_the_rows_that_reverse": {"Al": 3, "B": 1}, "barrier_upwards_and_downwards_eV": {"r²SCAN+rVV10": [0.853, 1.149], "r²SCAN": [0.854, 1.116], "PBEsol": [0.806, 1.156], "LDA": [0.836, 1.207], "HSE06": [0.856, 1.16]}}, {"band": 3, "cations_in_the_rows_that_reverse": {"B": 1, "Al": 3}, "barrier_upwards_and_downwards_eV": {"r²SCAN+rVV10": [0.956, 0.798], "r²SCAN": [0.943, 0.817], "PBEsol": [0.99, 0.781], "LDA": [1.043, 0.814], "HSE06": [0.996, 0.838]}}], "in_r²SCAN+rVV10": {"lattice_Å": {"a": 3.018, "c": 4.847}, "shift_between_the_domains_as_a_share_of_the_pure_host's": 0.984, "wall's_area_in_the_cell_Å2": 77.4, "pure_host's_wall_energy_mJ_per_m2": 292, "bonds_and_charges": {"about": "An ion's neighbours are the counter-ions within 1.27 times the mean of its three shortest bonds.", "in_a_single_domain": {"B": {"ions_by_number_of_neighbours": {"4": 18}, "shortest_mean_longest_bond_Å": [1.576, 1.66, 1.888], "least_and_most_Bader_charge": [2.14, 2.22]}, "N": {"least_and_most_Bader_charge": [-2.51, -2.24]}, "Al": {"ions_by_number_of_neighbours": {"4": 90}, "shortest_mean_longest_bond_Å": [1.818, 1.879, 1.977], "least_and_most_Bader_charge": [2.49, 2.51]}}, "within_2.9_Å_of_the_walls": {"B": {"ions_by_number_of_neighbours": {"3": 1, "4": 8}, "shortest_mean_longest_bond_Å": [1.502, 1.638, 1.825], "least_and_most_Bader_charge": [2.19, 2.24]}, "N": {"least_and_most_Bader_charge": [-2.51, -2.27]}, "Al": {"ions_by_number_of_neighbours": {"4": 39}, "shortest_mean_longest_bond_Å": [1.795, 1.873, 1.989], "least_and_most_Bader_charge": [2.49, 2.51]}}}}, "gap_on_the_k-mesh,_which_misses_Γ,_in_a_single_domain_and_with_the_walls_eV": {"r²SCAN+rVV10": [5.46, 4.16], "HSE06": [6.22, 4.92]}, "structure_in_r²SCAN+rVV10": {"about": "The atoms within 2.9 Å of the plane where the domains were joined, in Å.", "cell": [[9.694, 0.0, 0.0], [0.0, 7.984, 0.0], [0.103, 2.977, 26.84]], "atoms": ["B -0.474 2.250 -2.786", "N 2.490 2.068 -2.634", "Al 4.381 2.208 -2.663", "N 7.525 2.183 -2.872", "Al 1.894 3.821 -2.254", "N -0.001 3.751 -2.415", "Al 6.826 3.902 -2.453", "N 4.947 3.923 -2.334", "Al -0.431 7.409 -1.614", "N 2.380 7.589 -1.690", "Al 4.292 7.450 -1.662", "N 7.408 7.383 -1.715", "B 1.770 1.010 -1.837", "N 0.270 1.206 -1.622", "Al 6.842 1.127 -1.430", "N 4.973 1.113 -1.370", "Al -0.436 4.524 -0.715", "N 2.448 4.465 -0.584", "Al 4.329 4.539 -0.680", "N 7.350 4.523 -0.784", "Al 1.937 6.257 -0.321", "N 0.079 6.254 -0.246", "Al 6.797 6.229 -0.410", "N 4.857 6.270 -0.373", "Al 0.410 1.701 0.299", "N 2.209 1.988 0.554", "Al 4.960 1.705 0.387", "N 6.896 1.685 0.345", "B 2.754 3.367 0.795", "N -0.356 3.332 0.682", "Al 7.483 3.361 0.683", "N 4.386 3.416 0.776", "B 0.331 6.894 1.337", "N 1.958 6.914 1.391", "Al 5.054 6.884 1.379", "N 6.915 6.836 1.320", "Al 2.529 0.652 1.765", "N -0.207 0.327 1.421", "Al 7.654 0.520 1.590", "N 4.415 0.574 1.750", "Al 0.363 3.977 2.233", "N 2.225 3.992 2.227", "Al 5.107 4.025 2.378", "N 7.002 4.009 2.362", "Al 2.670 5.783 2.665", "N -0.177 5.835 2.537", "Al 7.614 5.758 2.611", "N 4.524 5.747 2.710"]}, "run_times": ["r²SCAN+rVV10 relaxation of the unit cell, with starts or steps proposed by the learned potential PET-MAD, and its Berry phases (4 atoms): 26 s on 8 vCPUs (AMD EPYC).", "r²SCAN+rVV10 relaxations and elastic bands of a clean wall in the DFT code, with starts or steps proposed by the learned potential PET-MAD (108 atoms): 710 s on 8 vCPUs (AMD EPYC).", "r²SCAN+rVV10 single points, with a search for lower electronic states (108 atoms): 142 s on 8 vCPUs (AMD EPYC).", "r²SCAN+rVV10 relaxations of the alloy's two single domains, in the DFT code, with starts or steps proposed by the learned potential PET-MAD (216 atoms): 253 s on 16 vCPUs (AMD EPYC).", "r²SCAN+rVV10 relaxations of the alloy with the wall at one place, in the DFT code, with starts or steps proposed by the learned potential PET-MAD, 5 runs (216 atoms): 213 to 340 s each on 16 vCPUs (AMD EPYC, Intel Xeon).", "r²SCAN+rVV10 elastic bands of one step of the wall, in the DFT code, with starts or steps proposed by the learned potential PET-MAD, 3 runs (216 atoms): 931 to 1,582 s each on 16 vCPUs (AMD EPYC, Intel Xeon).", "r²SCAN+rVV10 single points, with a search for lower electronic states (216 atoms): 330 s on 16 vCPUs (AMD EPYC).", "r²SCAN relaxation of the unit cell, with starts or steps proposed by the learned potential PET-MAD, and its Berry phases (4 atoms): 22 s on 8 vCPUs (AMD EPYC).", "r²SCAN single points, with a search for lower electronic states (216 atoms): 342 s on 16 vCPUs (Intel Xeon).", "PBEsol relaxation of the unit cell, with starts or steps proposed by the learned potential PET-MAD, and its Berry phases (4 atoms): 20 s on 8 vCPUs (AMD EPYC).", "PBEsol single points, with a search for lower electronic states (216 atoms): 154 s on 16 vCPUs (AMD EPYC).", "LDA relaxation of the unit cell, with starts or steps proposed by the learned potential PET-MAD, and its Berry phases (4 atoms): 17 s on 8 vCPUs (AMD EPYC).", "LDA single points, with a search for lower electronic states (216 atoms): 181 s on 16 vCPUs (AMD EPYC).", "HSE06 relaxation of the unit cell, with starts or steps proposed by the learned potential PET-MAD (4 atoms): 19 s on 8 vCPUs (AMD EPYC).", "HSE06 single points, with a search for lower electronic states (216 atoms): 6,545 s on 16 vCPUs (Intel Xeon)."]}